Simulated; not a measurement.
{"formula": "TlIn5Br6", "space_group": "C2/m", "property": "Bader charges", "method": {"name": "r²SCAN+rVV10, with Bader's analysis of the density", "program": "our DFT code", "known_error": "In our tests on over 100 crystals, our DFT code's and VASP's mean charges of an element differed by 0.01 e in the median, and by about 0.3 e at most, in perchlorates, where our DFT code's match a calculation with all the electrons."}, "notes": ["A Bader charge is not an oxidation state: in a salt it's usually smaller, and in an alloy it also counts how the atoms share the space.", "Our own script averages the atoms' charges, and gives any maximum of the density on a bond between two like atoms of a non-metal or metalloid to those atoms.", "The values leave out spin–orbit coupling.", "The remaining notes are on the crystal's structure and ground state.", "Without spin–orbit coupling, the gap in r²SCAN+rVV10 of a halide of Tl or Pb is typically about 10% too narrow."], "values": {"mean_charges_e": {"Tl": 0.66, "In": 0.72, "Br": -0.71}, "mean_basin_volumes_Å3": {"Tl": 32.7, "In": 31.4, "Br": 38.9}}, "structure": {"cell": {"a": 8.036, "b": 13.907, "c": 8.038, "beta": 109.44}, "sites": [["Tl", "2a", 0, 0, 0], ["In", "2d", 0, 0.5, 0.5], ["In", "4g", 0, 0.3328, 0], ["In", "4h", 0, 0.1655, 0.5], ["Br", "4i", 0.2528, 0, 0.7512], ["Br", "8j", 0.2482, 0.3325, 0.7482]], "relaxed_in": "r²SCAN+rVV10", "starting_structure": "a calculated one from the Alexandria database"}, "ground_state": {"method": "r²SCAN+rVV10", "program": "our DFT code", "energy_above_hull_meV_per_atom": 69, "magnetic_order": "none"}, "run_times": {"this_property": ["Our DFT code, r²SCAN+rVV10 single point with Bader charges (12 atoms, 96 k-points): 17 s on 16 vCPUs (Intel Xeon)."]}}